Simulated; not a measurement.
{"formula": "CaAg2Ga", "space_group": "R-3m", "property": "optical response and colour of a metal", "method": {"name": "r²SCAN", "program": "dft", "known_error": "In our tests on 21 metals, its reflectance near 633 nm missed the measured one by 4 percentage points in the median, but by 19 to 28 in copper, TiN and AuAl₂, and in an earlier test by 38 in VN."}, "notes": ["The spectrum is that of independent particles, without local fields or spin–orbit coupling. The free electrons' damping isn't calculated, but taken as 0.1 eV. The transitions between bands are smeared by 0.1 eV, and their lifetimes, which would smooth peaks and dips, are left out.", "A reflectance is a flat surface's at normal incidence, and the colour is that of its mirror reflection in daylight. They and ε are means over polarisations. The film is free-standing and has that mean ε, and the sunlight is AM1.5G. The sphere is far smaller than the wavelength, and a value for a range is a mean over photon energy.", "r²SCAN puts the filled d bands of Ag too high, so any transitions from them begin too low, in a true metal by some tenths of an eV.", "The lowest plasmon is taken as the first energy at which ε₁ rises through zero with an ε₂ under 2, or under 5 if that zero is sharp. The strongest peak of energy loss can lie far higher. Over 8 eV ε₁ often grazes zero, so the plasmon can be many eV wide, and another zero could have counted. Its energy hasn't been tested against measurement."], "structure": {"cell": {"a": 4.553, "c": 14.558}, "sites": [["Ca", "3a", 0, 0, 0], ["Ag", "6c", 0, 0, 0.2076], ["Ga", "3b", 0, 0, 0.5]], "relaxed_in": "r²SCAN", "starting_structure": "a calculated one from the Alexandria database"}, "values": {"unscreened_plasma_energy_of_free_electrons_eV": 6.11, "least_unscreened_plasma_energy_over_polarisations_eV": 4.91, "polarisation_of_plasmon_and_onset": "across c", "lowest_plasmon_eV": 8.73, "interband_onset_eV": null, "reflectance_percent": {"450 nm": 38, "550 nm": 68, "633 nm": 75, "650 nm": 77}, "permittivity_at_633_nm": {"ε1": -11, "ε2": 4.8}, "interband_ε2": {"0.5 eV": 50, "0.75 eV": 65, "1 eV": 25, "1.25 eV": 13, "1.5 eV": 7.8, "2 eV": 4.1, "3 eV": 6.0, "5 eV": 4.4}, "plasmonic_quality_−ε1/ε2_at_633_nm": 2.2, "colour_CIELAB": {"L*": 85, "a*": -1, "b*": 26, "C*": 26}, "sunlight_absorbed_by_an_opaque_piece_percent": 27, "daylight_through_a_10_nm_film_percent": 59, "width_of_hyperbolic_range_eV": 0.0, "absorption_of_a_small_sphere_in_water_um2_per_um3": {"400 to 700 nm": 38, "700 to 1350 nm": 3.6}, "mean_interband_ε2_from_800_to_2500_nm": 32}, "ground_state": {"method": "r²SCAN", "program": "dft", "energy_above_hull_meV_per_atom": 102, "magnetic_order": "none"}, "notes_on_the_results": {"notes": ["The free electrons' plasma energy is 6.11 eV (6.6 across c and 4.9 along c). The plasmon is given for light polarised across c, where the crystal conducts best. That polarisation's ε₁ first rises through zero at 3.41 eV, but with an ε₂ of 5.5 that is too damped to count as a plasmon. The lowest zero that is sharp, or has little loss, is the plasmon at 8.73 eV.", "Up to 8 eV, the mean ε₂ of the transitions between bands has local peaks of 67 at 0.7 eV and 7.7 at 3.8 eV. For light polarised across c, the ε₂ of the transitions between bands is already over 1 at 0.3 eV, the lowest energy that is looked at, so no onset is given. A clear window, in which it stays under 1 just above the plasmon, is looked for only where the plasmon lies under 5 eV.", "At 633 nm, by axis, ε is −14 + 5.0i across c and −4.0 + 4.6i along c. Depending on the polarisation, it reflects 85% across c and 55% along c, a contrast of 29 points by the unrounded values.", "Between 0.5 and 5 eV, a small sphere of it in water absorbs with its most prominent peak at 2.49 eV, where its cross-section for each volume is 70 μm² per μm³ and ε is −3.9 + 3.0i for the polarisation that absorbs most. By 5 eV that cross-section has risen further, to 97. The sphere's plasmon needs ε₁ near −3.5 and a small ε₂.", "From 5.25 eV to 6.56 eV, ε₁ is negative for one polarisation and positive for another, and that is the widest of several such stretches. But to count as hyperbolic it has to be larger in size than ε₂ in both, and no such range is 0.05 eV wide. Within that stretch it comes nearest at 6.32 eV, where ε is −1.9 + 3.1i across c and 0.56 + 3.5i along c.", "The remaining notes are on the crystal's structure and ground state.", "Another structure of this formula, one from Alexandria in space group Pnma, lies 81 meV per atom below the crystal."]}, "run_times": {"this_property": ["r²SCAN single point with independent-particle optics (4 atoms, 675 k-points, 63 bands, k·p interpolation between the k-points): 61 s on 4 vCPUs (Intel Xeon)."]}}